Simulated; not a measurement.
{"formula": "Cs2LiInBi2", "space_group": "Ibam", "property": "effective masses", "method": {"name": "r²SCAN+rVV10 without spin–orbit coupling or phonons, as the bare bands' conductivity masses, averaged over each edge's carriers at 300 K", "program": "The DFT code and BoltzTraP2 26.3.1", "known_error": "In our tests on two lead chalcogenides, of whose gaps spin–orbit coupling takes much, masses without it were about four times the measured ones or more."}, "notes": ["A carrier's mass is the harmonic mean over directions.", "The distance to the next band is the least at one k-point, among the states within 0.1 eV of the edge.", "Coordinates of k are in the reciprocal axes of the conventional cell.", "The remaining notes are on the crystal's structure and ground state.", "Without spin–orbit coupling, the gap in r²SCAN+rVV10 of a compound of Pb, Bi or Po can be far wider than the real one, as it is in PbTe and Bi₂Te₃.", "With spin–orbit coupling a gap in r²SCAN+rVV10 is usually too narrow, so it needn't be nearer the real one than the gap without."], "caution": "Some of these results are doubtful; see the notes after them.", "structure": {"cell": {"a": 7.191, "b": 17.571, "c": 7.243}, "sites": [["Cs", "8j", 0.2412, 0.1716, 0], ["Li", "4a", 0, 0, 0.25], ["In", "4b", 0.5, 0, 0.25], ["Bi", "8j", 0.2411, 0.4074, 0]], "relaxed_in": "r²SCAN+rVV10", "starting_structure": "a calculated one, made by putting other elements into a structure from the Materials Project or the Crystallography Open Database and relaxing it with the learned potential PET-OMat"}, "values": {"electron_mass_mₑ": 0.51, "electron_masses_by_direction_mₑ": {"along a": 0.33, "along c": 0.43, "along b": 1.9}, "electron_density_of_states_mass_mₑ": 0.63, "effective_density_of_conduction_states_at_300_K_per_cm3": 1.2e+19, "conduction_bottom_at": "Γ", "distance_to_the_next_conduction_band_eV": 0.13, "hole_mass_mₑ": 0.51, "hole_masses_by_direction_mₑ": {"along a": 0.3, "along c": 0.46, "along b": 2.6}, "hole_density_of_states_mass_mₑ": 0.65, "effective_density_of_valence_states_at_300_K_per_cm3": 1.3e+19, "valence_top_at": "zone-boundary point k = (0, 1, 0)", "distance_to_the_next_valence_band_eV": 0.08}, "ground_state": {"method": "r²SCAN+rVV10", "program": "dft", "energy_above_hull_meV_per_atom": 0, "magnetic_order": "none"}, "notes_on_the_results": {"notes": ["Spin–orbit coupling, which is left out, takes much of HSE06's gap, so the real masses may be far from these, and even several times lighter.", "Spin–orbit coupling may invert these bands, which would make these masses false."]}, "run_times": {"this_property": ["r²SCAN+rVV10 single point with band energies, 6 runs (12 atoms, 72 k-points): from 6 s (bands at 26 k-points) to 1.9 min (bands at 320 k-points) on 16 vCPUs, summing to 3.2 min.", "BoltzTraP2, band interpolation and Boltzmann transport (12 atoms, 4 bands, 647 irreducible k-points): 18 s on 4 vCPUs (AMD EPYC).", "Together these used 52 vCPU-minutes."]}}